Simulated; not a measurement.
{"formula": "La2PdO2", "space_group": "I4/mmm", "property": "lattice thermal conductivity", "of": {"temperature_K": 300}, "method": {"name": "harmonic phonons by finite displacements in r²SCAN", "program": "Our DFT code for the forces and phonopy 4.13 for the interpolation, with our own scripts for the force constants and sums", "known_error": "In our tests of r²SCAN, 11 of 136 crystals with a measured structure had an imaginary mode, and in 7 crystals whose lowest mode was at 20i to 73i cm⁻¹, VASP's lay within 9 cm⁻¹ of it."}, "notes": ["Wavevectors q are in the reciprocal axes of the conventional cell."], "caution": "The crystal's structure or ground state is in some doubt; see the notes after the results.", "values": {"conductivity_W_per_m_K": null}, "structure": {"cell": {"a": 4, "c": 12.913}, "sites": [["La", "4e", 0, 0, 0.3471], ["Pd", "2a", 0, 0, 0], ["O", "4d", 0, 0.5, 0.25]], "relaxed_in": "r²SCAN", "starting_structure": "a calculated one from the Alexandria database"}, "ground_state": {"method": "r²SCAN", "program": "our DFT code", "energy_above_hull_meV_per_atom": 89, "magnetic_order": "none"}, "notes_on_the_results": {"notes": ["No conductivity was calculated, since the Boltzmann equation needs every phonon to be real.", "There are imaginary modes at 2 of the 13 wavevectors that were calculated. The lowest calculated mode is 20i cm⁻¹ at q = (1/2, 1/2, 0). It has 98% of its kinetic energy on Pd, and moves the atoms mostly perpendicular to c. Pd moves furthest. So the crystal would probably distort at 0 K, unless zero-point motion prevents it. Heat can make such a structure stable, which harmonic phonons can't show.", "The remaining notes are on the crystal's structure and ground state.", "In our tests on compounds of Rh, Ir, Pd, Pt or Au with oxygen or a halogen, so narrow a gap in r²SCAN was typically 45 to 65% narrower than HSE06's, which may itself be too wide."]}, "run_times": {"this_property": ["Our DFT code, r²SCAN single point, 7 runs (5 atoms, 576 k-points): 7 to 94 s each on 4 vCPUs, summing to 6.5 min.", "Our DFT code, r²SCAN single point, 47 runs: from 23 s (10 atoms, 288 k-points) to 1.9 min (20 atoms, 144 k-points) on 16 vCPUs, summing to 47 min.", "Our DFT code, r²SCAN DFPT permittivity and Born charges with their ground state (5 atoms, 400 k-points, further k-points of its own for the field's response): 28 s on 16 vCPUs (Intel Xeon).", "phonopy, phonon spectrum and thermal properties from given force constants (5 atoms): 2 s on 4 vCPUs (AMD EPYC).", "phonopy, phonon density of states from given force constants (5 atoms): 2 s on 4 vCPUs (AMD EPYC).", "Together these used 13 vCPU-hours."]}}